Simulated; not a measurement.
{"formula": "C5H6NO7V3", "space_group": "P2_1", "property": "band gap and magnetic moments under pressure", "method": {"name": "r²SCAN+rVV10, from cells of slightly less and more volume with the shape and atoms relaxed, at 0 K", "program": "dft", "known_error": "In our tests of r²SCAN on nine mostly stiff crystals without moments, the gap's dE/d ln V was on average 1.0 eV from the measured one and its dE/dP 7 meV per GPa, though a soft crystal's error per GPa can be many times that, and those tests say nothing of a magnet's slopes."}, "notes": ["The remaining notes are on the crystal's structure and ground state.", "Without a U, the gap in r²SCAN+rVV10 of a compound with moments on an open d shell can be several times too narrow.", "r²SCAN+rVV10 can choose the wrong magnetic order, or give one to a crystal that really has none."], "values": {"gap_slope_with_pressure_meV_per_GPa": null, "gap_slope_with_log_volume_eV": null, "least_direct_gap_slope_with_log_volume_eV": null, "log_moment_slope_with_log_volume": null, "hydrostatic_bulk_modulus_GPa": null}, "structure": {"cell": {"a": 7.465, "b": 6.599, "c": 9.962, "beta": 98.46}, "sites": [["N", "2a", 0.1465, 0.015, 0.1833], ["H", "2a", 0.0889, 0.3075, 0.1193], ["H", "2a", 0.0837, 0.0377, 0.2686], ["H", "2a", 0.2382, 0.2602, 0.9092], ["H", "2a", 0.2103, 0.7216, 0.2467], ["H", "2a", 0.3748, 0.9212, 0.8724], ["H", "2a", 0.3632, 0.6489, 0.0436], ["V", "2a", 0.1377, 0.0503, 0.5628], ["V", "2a", 0.2716, 0.5442, 0.6395], ["V", "2a", 0.4627, 0.3283, 0.4404], ["C", "2a", 0.1511, 0.1669, 0.0944], ["C", "2a", 0.2339, 0.1375, 0.981], ["C", "2a", 0.2222, 0.8334, 0.169], ["C", "2a", 0.3109, 0.9495, 0.9617], ["C", "2a", 0.3057, 0.7965, 0.0569], ["O", "2a", 0.0115, 0.5438, 0.5872], ["O", "2a", 0.0268, 0.061, 0.6878], ["O", "2a", 0.2768, 0.8269, 0.579], ["O", "2a", 0.2762, 0.2708, 0.561], ["O", "2a", 0.3013, 0.5322, 0.8012], ["O", "2a", 0.3617, 0.4159, 0.2998], ["O", "2a", 0.5023, 0.542, 0.5716]], "relaxed_in": "r²SCAN+rVV10", "starting_structure": "a measured one from the Crystallography Open Database"}, "ground_state": {"method": "r²SCAN+rVV10", "program": "dft", "energy_above_hull_meV_per_atom": 144, "band_gap_eV": 1.2, "magnetic_order": "antiferromagnetic"}, "notes_on_the_results": {"notes": ["Under pressure the structure rearranges, with atoms moving by up to 0.13 Å, so the numbers that follow may be far off, and don't count as results. With 2% less and more volume (steps of 0.02 in ln V), and the shape and atoms relaxed, in the same magnetic order, the pressure changes by +0.44 and −0.35 GPa, which is a bulk modulus of 19.7 GPa. Each 1% of volume changes a by 0.20%, b by 0.12% and c by 0.51%, and the angles too. The r²SCAN+rVV10 gap changes by −3 meV when squeezed and by +4 meV when stretched, so dE/d ln V is 0.17 eV and dE/dP is −8.9 meV per GPa. The least direct gap changes by −3 meV when squeezed and by +4 meV when stretched, so its dE/d ln V is 0.19 eV and its dE/dP is −9.8 meV per GPa. The integral of the spin density's size, which is 0.11 μB per atom, changes by −0.20% when squeezed and by +0.22% when stretched, so d ln m/d ln V is 0.11."]}, "run_times": {"this_property": ["r²SCAN+rVV10 relaxation in a fixed cell, 7 runs (88 atoms, 50 k-points, spin-polarised): from 3.3 min (6 steps) to 9.6 min (8 steps) on 16 vCPUs, summing to 46 min.", "r²SCAN+rVV10 single point with band energies, 3 runs (88 atoms, 50 k-points, bands at 43 k-points, spin-polarised): 96 s to 3.7 min each on 16 vCPUs, summing to 7.8 min.", "Together these used 14 vCPU-hours."]}}